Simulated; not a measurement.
{"material": "amorphous SiO₂/largely crystalline HfO₂ with an oxide layer of 75% Sc and 25% Bi", "family": "dipole layers between amorphous silica and largely crystalline hafnia", "design": {"dopant": "Bi", "codopant": "Sc", "share": 75}, "added_cations_1e14_per_cm2": {"Bi": 1.81, "Sc": 5.44}, "method": "Learned potentials made this structure. NEP89 quenched the two films, and PET-MAD relaxed them, and then, with every mass set to 25 u, melted the middle of the stack at 5000 K, held it at 3200 K for 4.5 ps, cooled it to 1400 K in 9 ps and then to 100 K, and relaxed it. r²SCAN at 500 eV (PAW, Γ point, dipole correction) then relaxed it for up to 12 steps, towards 0.12 eV/Å. Atoms tagged 0 stayed where the potentials put them, and those tagged 2 moved as one body. The undoped stacks' and crystalline oxides' values were calculated beforehand in the DFT code, with the same PAW files. A threshold shift is the vacuum step of a blank, which is the same stack with a layer of HfO₂, less this stack's.", "check_against_measurements": "This method missed its check: for six elements, differences between mean shifts were 0.32 V off, where 0.25 was allowed and predicting no change gives 0.44. That supports a large change's direction, and not its size. The other quantities are unchecked. No measured shift was compared for Bi. Measured with Sc alone, in other stacks: −0.05 V for a whole film of its oxide, with fixed charge taken out (Adachi et al., ECS Transactions 11(4), 157, 2007).", "limits": "There is no silicon channel, gate metal or fixed charge, and the layer was put at the interface by hand. The potentials have no explicit long-range electrostatics. PET-MAD's energies favour large dipoles more than r²SCAN's do, so it probably exaggerates differences between layers. The slab's free faces can set its gap. The melt's height is fixed by an assumed volume for each oxide, which the added thickness mostly repeats.", "note": "This is one small glass. Its step scatters from glass to glass by 0.6 to 1.2 V, depending on the layer, so only the mean of many is a prediction. A state's shares are as the DFT code divides it among the atoms, and another division would give other shares.", "zero_of_the_shifts": "The blank only adds HfO₂ to HfO₂, which should shift nothing, yet its vacuum step lies 0.26 ± 0.05 V from that of the stack with no layer, for an unknown cause. So the zero of these shifts is unsure by about that much, and those from the blank were mostly more negative than the measured ones.", "threshold_shift_of_all_cells_V": {"mean": -0.292, "standard_error": 0.066, "cells": 126, "mean_from_the_stack_with_no_layer": -0.022}, "r2SCAN": {"vacuum_step_hafnia_less_silica_eV": -1.364, "slab_gap_eV": 3.774, "highest_filled_state_shares": {"Si": 0.0, "O": 0.94, "Hf": 0.03, "Sc": 0.02, "Bi": 0.0}, "lowest_empty_state_shares": {"Si": 0.0, "O": 0.37, "Hf": 0.04, "Sc": 0.24, "Bi": 0.35}, "threshold_shift_V": -0.252, "largest_force_left_eV_per_angstrom": 0.118, "dopants": {"Bi": {"effective_coordination_number": 3.2, "oxygen_bond_angstrom": 2.145, "share_of_its_oxygens_on_Si": 0.14, "share_of_its_oxygens_on_Hf": 0.71}, "Sc": {"effective_coordination_number": 4.52, "oxygen_bond_angstrom": 2.043, "share_of_its_oxygens_on_Si": 0.4, "share_of_its_oxygens_on_Hf": 0.55}}, "Si_O_Si_bridges": 44, "oxygens_on_one_Si": 8, "O_O_bonds": 0}, "structure_from_the_learned_potentials": {"cell_angstrom": [10.5, 10.5, 29.0], "elements": "Si O Si O O O O O O Si O O O O Si Si O Si O Si O O O O Si O Si Si O O Si O O Si Si Si O O O Si O Si O O O Si Si Si Si O O O O O O O O O O O Si Si O O Si O O Si O O O O Hf O O O O O O O O O O O Hf Hf Hf O Hf O O O O O Hf Hf O O Hf O Hf O O O Hf O O O O Hf Hf O O Hf O O O O Hf Hf O O Hf Hf O O Hf O O Hf O O O Hf Hf O O O Hf O Hf O Hf O O Sc O O Sc Bi O O O O O Sc Sc Sc O Bi O O Sc O", "tags": "11101010110010101110000110000110000010011010110111100110111000100001110011112122211211121222111221212222121122212221211121121112211112211221222211111111111111111111", "positions_angstrom": [[7.302, 0.229, 11.574], [0.395, 4.661, 13.84], [1.624, 9.552, 10.923], [9.895, 1.526, 6.222], [5.859, 3.489, 12.807], [2.95, 8.216, 5.5], [8.551, 0.614, 12.484], [3.954, 6.67, 8.925], [9.802, 3.39, 11.751], [10.351, 3.211, 13.298], [7.539, 0.433, 5.453], [5.524, 9.154, 5.425], [1.183, 8.102, 11.657], [8.316, 4.594, 7.865], [7.225, 8.099, 12.742], [4.426, 3.384, 8.748], [3.736, 1.99, 12.478], [7.148, 4.916, 8.898], [0.532, 0.116, 10.254], [0.412, 2.685, 6.765], [1.203, 8.597, 7.411], [1.874, 0.763, 8.389], [1.94, 2.366, 6.348], [6.847, 6.494, 9.004], [6.204, 7.063, 10.382], [10.326, 4.081, 6.2], [7.068, 9.426, 5.895], [8.041, 10.284, 8.495], [0.317, 2.795, 8.394], [5.367, 8.434, 10.072], [2.223, 1.634, 12.093], [9.375, 7.399, 7.445], [2.1, 6.208, 6.994], [9.219, 7.242, 5.828], [4.06, 9.236, 6.154], [2.875, 1.327, 7.199], [1.178, 2.225, 13.195], [3.12, 4.274, 8.419], [8.546, 5.795, 5.503], [8.894, 4.709, 11.493], [7.5, 7.449, 11.295], [1.636, 7.568, 6.221], [5.319, 6.009, 11.183], [5.764, 4.244, 8.394], [7.836, 4.461, 10.315], [5.122, 2.498, 11.757], [8.265, 1.59, 6.33], [4.049, 8.296, 9.163], [0.559, 6.929, 10.629], [4.582, 3.085, 10.332], [7.713, 10.228, 10.061], [0.289, 7.352, 5.295], [3.415, 0.221, 6.156], [9.998, 5.984, 11.415], [2.784, 9.032, 9.892], [9.588, 9.929, 8.159], [1.79, 2.26, 10.642], [6.137, 1.32, 11.363], [6.58, 9.554, 12.488], [7.849, 1.303, 7.909], [10.303, 8.498, 8.209], [2.657, 5.803, 8.469], [1.549, 6.068, 9.676], [7.112, 9.356, 7.527], [8.732, 4.411, 6.322], [4.313, 8.902, 7.706], [8.168, 8.371, 5.294], [0.959, 1.556, 9.432], [2.199, 10.472, 12.151], [10.276, 7.974, 9.702], [4.19, 2.051, 7.845], [7.878, 3.098, 5.829], [2.594, 7.171, 19.618], [7.538, 3.028, 19.445], [1.872, 6.656, 17.796], [3.902, 2.747, 15.736], [0.747, 4.301, 23.705], [4.594, 2.933, 18.576], [4.248, 4.302, 23.706], [0.748, 9.55, 23.706], [9.5, 1.892, 21.696], [4.393, 7.863, 18.492], [7.035, 3.452, 16.611], [7.748, 9.549, 23.705], [7.982, 9.89, 17.89], [7.949, 4.448, 18.126], [5.897, 6.878, 19.449], [4.25, 9.55, 23.706], [2.204, 5.631, 14.869], [5.999, 9.867, 21.886], [5.997, 1.894, 21.696], [9.5, 9.867, 21.885], [7.413, 8.18, 18.942], [8.632, 8.175, 13.565], [4.94, 4.044, 16.765], [2.498, 8.4, 23.276], [4.245, 7.11, 23.643], [6.189, 5.594, 17.889], [9.499, 3.15, 23.278], [8.341, 5.682, 15.429], [4.249, 5.735, 22.176], [7.751, 4.3, 23.706], [7.751, 7.108, 23.646], [4.25, 1.86, 23.653], [9.3, 7.186, 19.532], [2.498, 4.619, 21.887], [2.115, 1.283, 17.783], [0.668, 7.057, 14.771], [9.499, 4.614, 21.883], [5.999, 3.15, 23.279], [9.499, 8.399, 23.277], [7.854, 0.558, 20.031], [0.749, 7.108, 23.65], [4.25, 0.488, 22.18], [2.493, 7.146, 21.692], [4.205, 5.94, 20.127], [0.749, 1.859, 23.652], [4.241, 0.793, 20.097], [0.796, 4.906, 18.116], [0.947, 10.043, 18.19], [2.5, 1.897, 21.698], [9.591, 0.714, 17.916], [9.394, 1.869, 19.552], [2.499, 3.152, 23.28], [0.787, 0.978, 19.974], [9.866, 8.791, 18.537], [2.73, 2.081, 19.518], [6.0, 4.617, 21.888], [6.0, 7.143, 21.694], [5.974, 1.625, 19.414], [7.74, 5.824, 20.013], [3.704, 5.587, 16.407], [9.813, 3.472, 18.381], [7.75, 0.485, 22.178], [0.748, 5.737, 22.176], [2.009, 9.01, 19.441], [0.683, 6.191, 20.005], [7.749, 1.858, 23.648], [0.75, 0.487, 22.179], [9.423, 5.94, 17.982], [7.751, 5.734, 22.176], [9.502, 7.142, 21.694], [5.999, 8.4, 23.276], [2.5, 9.871, 21.889], [8.006, 9.533, 15.983], [8.91, 10.235, 14.268], [5.807, 5.025, 14.999], [6.31, 0.442, 17.925], [3.309, 7.69, 16.8], [1.949, 2.131, 15.807], [8.179, 5.05, 12.909], [1.955, 3.846, 19.266], [0.262, 10.275, 14.584], [1.934, 9.25, 16.58], [1.397, 4.181, 16.315], [1.534, 8.826, 14.619], [9.562, 6.29, 13.939], [7.486, 3.841, 14.535], [6.177, 7.207, 13.615], [6.643, 6.899, 15.705], [3.168, 7.571, 14.832], [9.186, 2.702, 14.306], [5.064, 5.392, 13.008], [3.179, 5.092, 13.339]]}, "structure_after_r2SCAN": {"cell_angstrom": [10.5, 10.5, 29.0], "elements": "Si O Si O O O O O O Si O O O O Si Si O Si O Si O O O O Si O Si Si O O Si O O Si Si Si O O O Si O Si O O O Si Si Si Si O O O O O O O O O O O Si Si O O Si O O Si O O O O Hf O O O O O O O O O O O Hf Hf Hf O Hf O O O O O Hf Hf O O Hf O Hf O O O Hf O O O O Hf Hf O O Hf O O O O Hf Hf O O Hf Hf O O Hf O O Hf O O O Hf Hf O O O Hf O Hf O Hf O O Sc O O Sc Bi O O O O O Sc Sc Sc O Bi O O Sc O", "tags": "11101010110010101110000110000110000010011010110111100110111000100001110011112122211211121222111221212222121122212221211121121112211112211221222211111111111111111111", "positions_angstrom": [[7.334, 0.274, 11.555], [0.51, 4.744, 13.787], [1.639, 9.583, 10.908], [9.895, 1.526, 6.222], [5.919, 3.507, 12.766], [2.95, 8.216, 5.5], [8.573, 0.712, 12.453], [3.954, 6.67, 8.925], [9.851, 3.456, 11.738], [10.444, 3.297, 13.268], [7.539, 0.433, 5.453], [5.524, 9.154, 5.425], [1.216, 8.127, 11.645], [8.316, 4.594, 7.865], [7.303, 8.126, 12.673], [4.426, 3.384, 8.748], [3.781, 2.004, 12.478], [7.146, 4.927, 8.892], [0.533, 0.147, 10.265], [0.412, 2.685, 6.765], [1.203, 8.597, 7.411], [1.874, 0.763, 8.389], [1.94, 2.366, 6.348], [6.85, 6.51, 8.949], [6.233, 7.086, 10.334], [10.326, 4.081, 6.2], [7.068, 9.426, 5.895], [8.041, 10.284, 8.495], [0.317, 2.795, 8.394], [5.375, 8.447, 10.058], [2.272, 1.667, 12.062], [9.375, 7.399, 7.445], [2.1, 6.208, 6.994], [9.219, 7.242, 5.828], [4.06, 9.236, 6.154], [2.875, 1.327, 7.199], [1.242, 2.286, 13.156], [3.12, 4.274, 8.419], [8.546, 5.795, 5.503], [8.916, 4.758, 11.483], [7.543, 7.488, 11.218], [1.636, 7.568, 6.221], [5.38, 6.016, 11.14], [5.764, 4.244, 8.394], [7.848, 4.504, 10.318], [5.156, 2.519, 11.741], [8.265, 1.59, 6.33], [4.052, 8.297, 9.16], [0.584, 6.96, 10.622], [4.585, 3.096, 10.329], [7.734, 10.232, 10.06], [0.289, 7.352, 5.295], [3.415, 0.221, 6.156], [10.016, 6.032, 11.405], [2.793, 9.048, 9.883], [9.588, 9.929, 8.159], [1.834, 2.278, 10.61], [6.14, 1.324, 11.328], [6.653, 9.583, 12.473], [7.849, 1.303, 7.909], [10.303, 8.498, 8.209], [2.657, 5.803, 8.469], [1.551, 6.079, 9.668], [7.112, 9.356, 7.527], [8.732, 4.411, 6.322], [4.313, 8.902, 7.706], [8.168, 8.371, 5.294], [0.97, 1.571, 9.427], [2.235, 10.503, 12.129], [10.294, 8.004, 9.706], [4.19, 2.051, 7.845], [7.878, 3.098, 5.829], [2.76, 7.286, 19.535], [7.717, 3.139, 19.383], [2.032, 6.754, 17.713], [4.072, 2.83, 15.716], [0.923, 4.432, 23.63], [4.762, 3.055, 18.53], [4.424, 4.433, 23.63], [0.924, 9.682, 23.63], [9.676, 2.023, 21.621], [4.567, 7.954, 18.397], [7.178, 3.546, 16.588], [7.924, 9.681, 23.63], [8.156, 9.984, 17.817], [8.125, 4.558, 18.072], [6.063, 6.994, 19.373], [4.425, 9.681, 23.63], [2.32, 5.73, 14.822], [6.175, 9.998, 21.81], [6.173, 2.025, 21.621], [9.675, 9.998, 21.81], [7.584, 8.295, 18.885], [8.724, 8.209, 13.466], [5.081, 4.16, 16.726], [2.673, 8.531, 23.201], [4.421, 7.241, 23.568], [6.356, 5.7, 17.824], [9.675, 3.282, 23.203], [8.46, 5.78, 15.415], [4.425, 5.866, 22.1], [7.926, 4.432, 23.631], [7.927, 7.24, 23.571], [4.426, 1.991, 23.577], [9.466, 7.295, 19.458], [2.674, 4.75, 21.812], [2.272, 1.396, 17.712], [0.778, 7.155, 14.694], [9.675, 4.746, 21.808], [6.175, 3.281, 23.204], [9.675, 8.53, 23.201], [8.027, 0.666, 19.957], [0.924, 7.24, 23.574], [4.426, 0.619, 22.105], [2.669, 7.277, 21.616], [4.377, 6.071, 20.053], [0.925, 1.991, 23.576], [4.426, 0.902, 20.016], [0.965, 5.01, 18.065], [1.116, 10.144, 18.109], [2.676, 2.029, 21.622], [9.753, 0.822, 17.824], [9.565, 1.964, 19.47], [2.674, 3.283, 23.205], [0.958, 1.074, 19.899], [10.038, 8.903, 18.481], [2.908, 2.19, 19.448], [6.176, 4.749, 21.812], [6.175, 7.274, 21.618], [6.153, 1.743, 19.334], [7.911, 5.936, 19.937], [3.871, 5.709, 16.345], [9.984, 3.58, 18.33], [7.926, 0.616, 22.103], [0.924, 5.868, 22.1], [2.212, 9.127, 19.334], [0.858, 6.301, 19.93], [7.924, 1.99, 23.572], [0.926, 0.618, 22.104], [9.603, 6.052, 17.923], [7.927, 5.865, 22.101], [9.678, 7.274, 21.618], [6.174, 8.531, 23.2], [2.676, 10.002, 21.813], [8.121, 9.537, 15.93], [8.98, 10.248, 14.192], [5.941, 5.09, 14.955], [6.53, 0.611, 17.817], [3.453, 7.816, 16.709], [2.123, 2.231, 15.738], [8.228, 5.11, 12.908], [2.15, 3.96, 19.19], [0.319, 10.31, 14.491], [2.068, 9.362, 16.48], [1.565, 4.27, 16.265], [1.652, 8.918, 14.516], [9.67, 6.366, 13.896], [7.618, 3.906, 14.552], [6.27, 7.243, 13.559], [6.747, 6.98, 15.66], [3.276, 7.648, 14.741], [9.31, 2.796, 14.307], [5.183, 5.414, 12.982], [3.297, 5.116, 13.336]]}, "run_times": ["melt and quench of 2 cells with the learned potential PET-MAD, 64 runs (164 atoms): 3,296 to 5,388 s each on 4 vCPUs (AMD EPYC).", "r²SCAN relaxation, 126 runs (164 atoms): 92 to 1,962 s each on 16 vCPUs (AMD EPYC, Intel Xeon).", "HSE06 single point, 4 runs (164 atoms): 405 to 858 s each on 16 vCPUs (AMD EPYC, Intel Xeon)."]}